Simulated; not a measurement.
{"material": "amorphous SiO₂/largely crystalline HfO₂ with an oxide layer of 75% Al and 25% W", "family": "dipole layers between amorphous silica and largely crystalline hafnia", "design": {"dopant": "W", "codopant": "Al", "share": 75}, "added_cations_1e14_per_cm2": {"Al": 5.44, "W": 1.81}, "method": "Learned potentials made this structure. NEP89 quenched the two films, and PET-MAD relaxed them, and then, with every mass set to 25 u, melted the middle of the stack at 5000 K, held it at 3200 K for 4.5 ps, cooled it to 1400 K in 9 ps and then to 100 K, and relaxed it. r²SCAN at 500 eV (PAW, Γ point, dipole correction) then relaxed it for up to 12 steps, towards 0.12 eV/Å. Atoms tagged 0 stayed where the potentials put them, and those tagged 2 moved as one body. The undoped stacks' and crystalline oxides' values were calculated beforehand in the DFT code, with the same PAW files. A threshold shift is the vacuum step of a blank, which is the same stack with a layer of HfO₂, less this stack's.", "check_against_measurements": "This method missed its check: for six elements, differences between mean shifts were 0.32 V off, where 0.25 was allowed and predicting no change gives 0.44. That supports a large change's direction, and not its size. The other quantities are unchecked. Measured with Al alone, in other stacks: +40 mV for each 10¹⁴/cm² (Suarez-Segovia et al., IEEE Electron Device Letters), and +0.12 V for 0.56 nm of its oxide (Zheng et al., IEEE Transactions on Electron Devices, 2022). No measured shift was compared for W.", "limits": "There is no silicon channel, gate metal or fixed charge, and the layer was put at the interface by hand. The potentials have no explicit long-range electrostatics. PET-MAD's energies favour large dipoles more than r²SCAN's do, so it probably exaggerates differences between layers. The slab's free faces can set its gap. The melt's height is fixed by an assumed volume for each oxide, which the added thickness mostly repeats.", "note": "This is one small glass. Its step scatters from glass to glass by 0.6 to 1.2 V, depending on the layer, so only the mean of many is a prediction. A state's shares are as the DFT code divides it among the atoms, and another division would give other shares.", "zero_of_the_shifts": "The blank only adds HfO₂ to HfO₂, which should shift nothing, yet its vacuum step lies 0.26 ± 0.05 V from that of the stack with no layer, for an unknown cause. So the zero of these shifts is unsure by about that much, and those from the blank were mostly more negative than the measured ones.", "threshold_shift_of_all_cells_V": {"mean": 0.065, "standard_error": 0.077, "cells": 125, "mean_from_the_stack_with_no_layer": 0.329}, "r2SCAN": {"vacuum_step_hafnia_less_silica_eV": -1.642, "slab_gap_eV": 3.296, "highest_filled_state_shares": {"O": 0.94, "Si": 0.0, "Hf": 0.05, "Al": 0.0, "W": 0.0}, "lowest_empty_state_shares": {"O": 0.41, "Si": 0.01, "Hf": 0.02, "Al": 0.01, "W": 0.56}, "threshold_shift_V": -0.032, "largest_force_left_eV_per_angstrom": 0.081, "dopants": {"Al": {"effective_coordination_number": 4.2, "oxygen_bond_angstrom": 1.798, "share_of_its_oxygens_on_Si": 0.17, "share_of_its_oxygens_on_Hf": 0.74}, "W": {"effective_coordination_number": 4.22, "oxygen_bond_angstrom": 1.808, "share_of_its_oxygens_on_Si": 0.25, "share_of_its_oxygens_on_Hf": 0.25}}, "Si_O_Si_bridges": 44, "oxygens_on_one_Si": 8, "O_O_bonds": 0}, "structure_from_the_learned_potentials": {"cell_angstrom": [10.5, 10.5, 29.0], "elements": "O O O Si O O O Si Si Si O O O O Si O O O O O O O O O O Si Si O O O Si Si O Si O O Si O O O Si Si Si O Si O O Si O O O O O O O O Si O Si O O Si Si O Si O Si Si O Si O O O Hf O O Hf O O Hf O O O Hf O O Hf Hf Hf O O Hf Hf O O O Hf Hf O O O O O O O Hf O Hf Hf Hf O O O O O O O Hf O O Hf O O Hf O Hf O O O Hf Hf O Hf O O O O O O O O Hf Hf O O Al O O W O Al O Al O O O Al Al O O O W O O O Al O", "tags": "10011101101011011000001010011010111000100000101001110010001011000011011122122111111212222111221121222212211112121222111122112111111121211222212111111111111111111111111", "positions_angstrom": [[8.688, 9.231, 11.924], [8.244, 7.063, 5.138], [1.873, 1.411, 6.957], [1.721, 2.901, 11.633], [0.628, 2.889, 12.873], [2.508, 6.111, 10.062], [1.326, 9.439, 7.226], [6.568, 5.864, 10.701], [9.941, 2.871, 9.531], [7.905, 9.722, 8.433], [8.682, 2.26, 10.358], [9.821, 8.393, 6.416], [7.153, 7.242, 11.288], [7.104, 2.157, 12.354], [4.308, 3.884, 6.346], [2.493, 1.455, 11.501], [6.178, 2.701, 9.713], [9.495, 9.501, 8.763], [7.973, 9.884, 5.223], [5.726, 4.216, 5.623], [7.394, 2.097, 5.49], [3.8, 10.243, 7.451], [4.999, 2.969, 13.663], [7.485, 3.846, 7.539], [7.143, 5.777, 9.162], [7.238, 3.66, 5.927], [0.405, 1.994, 6.706], [0.854, 2.963, 10.272], [7.204, 4.486, 11.309], [1.698, 5.361, 7.693], [4.616, 9.457, 13.166], [2.68, 9.256, 8.074], [3.951, 3.74, 10.388], [2.236, 10.323, 11.24], [0.025, 8.335, 13.689], [7.784, 0.582, 7.552], [1.443, 4.853, 6.162], [3.001, 4.612, 5.652], [7.015, 1.904, 15.105], [8.394, 4.509, 5.148], [8.338, 4.94, 8.397], [3.43, 1.327, 7.347], [1.965, 6.646, 8.632], [0.536, 7.417, 8.689], [7.236, 8.876, 11.34], [4.382, 4.26, 7.95], [9.479, 4.413, 9.368], [0.031, 8.687, 7.819], [7.431, 8.528, 7.395], [2.413, 9.785, 9.665], [3.328, 9.524, 12.163], [5.969, 9.345, 12.249], [0.649, 3.451, 6.07], [0.347, 5.81, 5.359], [7.108, 9.574, 9.839], [4.195, 2.248, 6.259], [9.213, 5.822, 5.674], [9.158, 5.789, 7.301], [7.281, 2.896, 10.918], [9.852, 1.128, 5.826], [4.537, 8.132, 14.214], [6.577, 2.786, 13.759], [8.248, 0.815, 5.999], [3.086, 7.684, 8.013], [8.273, 8.459, 5.979], [10.147, 2.132, 8.102], [3.475, 5.148, 10.94], [4.717, 3.156, 9.149], [3.798, 1.894, 8.819], [10.022, 9.6, 12.811], [0.723, 10.03, 11.768], [4.937, 5.922, 11.057], [9.142, 1.024, 21.586], [5.218, 9.861, 22.287], [4.441, 2.588, 16.194], [3.944, 2.718, 23.485], [5.417, 6.182, 21.974], [4.286, 9.32, 19.583], [9.496, 7.894, 21.238], [3.838, 4.175, 19.434], [2.53, 4.25, 17.843], [6.716, 8.147, 18.463], [7.547, 2.667, 18.944], [2.838, 7.744, 23.231], [6.635, 6.38, 15.804], [1.05, 4.394, 21.792], [5.311, 2.648, 21.944], [7.772, 0.982, 23.123], [0.38, 6.391, 21.774], [5.271, 4.228, 17.847], [2.514, 7.813, 18.146], [8.728, 0.993, 19.139], [2.598, 4.397, 23.094], [3.398, 9.699, 23.68], [8.898, 3.881, 21.312], [7.163, 6.956, 20.948], [10.479, 2.592, 22.051], [3.674, 0.915, 19.425], [6.017, 8.13, 22.776], [6.866, 5.969, 23.472], [3.804, 4.302, 21.449], [6.332, 4.367, 21.567], [4.967, 8.366, 16.796], [8.732, 9.503, 23.085], [1.143, 8.339, 22.322], [1.057, 2.522, 18.244], [4.935, 2.521, 19.815], [3.01, 7.786, 16.096], [8.861, 4.261, 19.275], [7.993, 7.603, 22.646], [9.105, 6.603, 15.467], [9.14, 2.651, 23.604], [2.029, 9.434, 16.103], [1.467, 2.727, 23.657], [1.568, 6.153, 23.535], [1.122, 0.736, 22.116], [0.778, 9.81, 19.824], [8.462, 7.602, 19.424], [2.409, 1.809, 14.368], [4.597, 6.248, 19.51], [10.229, 9.832, 21.523], [3.871, 7.772, 21.573], [2.433, 2.612, 19.764], [6.332, 2.286, 17.233], [6.155, 0.038, 23.862], [5.857, 6.287, 17.706], [5.261, 0.63, 18.051], [2.288, 0.786, 18.031], [4.09, 5.992, 16.444], [0.912, 6.239, 18.32], [8.427, 0.042, 15.459], [10.189, 2.48, 19.766], [7.904, 4.295, 22.97], [1.933, 6.456, 20.134], [6.435, 0.92, 21.558], [10.21, 7.822, 18.269], [10.455, 4.38, 17.993], [6.665, 2.734, 23.453], [9.296, 6.028, 22.982], [3.821, 0.922, 21.609], [4.023, 6.01, 23.493], [0.85, 9.651, 17.763], [2.697, 1.118, 23.255], [7.645, 5.765, 18.584], [9.835, 9.304, 16.232], [3.354, 7.607, 19.778], [1.174, 6.839, 16.148], [2.411, 4.317, 15.133], [8.35, 4.976, 15.296], [8.47, 9.67, 19.838], [3.741, 4.268, 16.479], [7.186, 9.166, 15.045], [10.378, 7.84, 15.341], [7.712, 0.735, 17.311], [4.679, 0.205, 14.164], [7.869, 3.983, 16.691], [5.474, 9.365, 18.192], [5.984, 7.97, 15.294], [9.879, 4.2, 14.786], [7.259, 4.313, 13.976], [9.92, 5.916, 19.902], [1.204, 3.111, 14.654], [2.452, 4.374, 12.017], [0.592, 2.412, 16.153], [10.234, 0.861, 17.864], [4.147, 1.77, 14.605], [9.521, 0.296, 13.812]]}, "structure_after_r2SCAN": {"cell_angstrom": [10.5, 10.5, 29.0], "elements": "O O O Si O O O Si Si Si O O O O Si O O O O O O O O O O Si Si O O O Si Si O Si O O Si O O O Si Si Si O Si O O Si O O O O O O O O Si O Si O O Si Si O Si O Si Si O Si O O O Hf O O Hf O O Hf O O O Hf O O Hf Hf Hf O O Hf Hf O O O Hf Hf O O O O O O O Hf O Hf Hf Hf O O O O O O O Hf O O Hf O O Hf O Hf O O O Hf Hf O Hf O O O O O O O O Hf Hf O O Al O O W O Al O Al O O O Al Al O O O W O O O Al O", "tags": "10011101101011011000001010011010111000100000101001110010001011000011011122122111111212222111221121222212211112121222111122112111111121211222212111111111111111111111111", "positions_angstrom": [[8.671, 9.284, 11.872], [8.244, 7.063, 5.138], [1.873, 1.411, 6.957], [1.737, 2.914, 11.554], [0.596, 2.897, 12.741], [2.528, 6.096, 10.046], [1.326, 9.439, 7.226], [6.574, 5.883, 10.678], [9.956, 2.883, 9.516], [7.905, 9.722, 8.433], [8.718, 2.256, 10.357], [9.821, 8.393, 6.416], [7.178, 7.246, 11.292], [7.092, 2.148, 12.3], [4.308, 3.884, 6.346], [2.517, 1.48, 11.425], [6.215, 2.637, 9.646], [9.495, 9.501, 8.763], [7.973, 9.884, 5.223], [5.726, 4.216, 5.623], [7.394, 2.097, 5.49], [3.8, 10.243, 7.451], [4.985, 3.029, 13.555], [7.485, 3.846, 7.539], [7.152, 5.81, 9.141], [7.238, 3.66, 5.927], [0.405, 1.994, 6.706], [0.906, 3.001, 10.179], [7.181, 4.471, 11.238], [1.698, 5.361, 7.693], [4.599, 9.514, 13.073], [2.68, 9.256, 8.074], [4.083, 3.758, 10.403], [2.221, 10.365, 11.184], [0.038, 8.389, 13.566], [7.784, 0.582, 7.552], [1.443, 4.853, 6.162], [3.001, 4.612, 5.652], [6.986, 1.964, 15.019], [8.394, 4.509, 5.148], [8.338, 4.94, 8.397], [3.43, 1.327, 7.347], [1.965, 6.646, 8.632], [0.536, 7.417, 8.689], [7.23, 8.884, 11.304], [4.382, 4.26, 7.95], [9.47, 4.419, 9.376], [0.031, 8.687, 7.819], [7.431, 8.528, 7.395], [2.398, 9.802, 9.636], [3.296, 9.552, 12.103], [5.948, 9.375, 12.169], [0.649, 3.451, 6.07], [0.347, 5.81, 5.359], [7.081, 9.57, 9.812], [4.195, 2.248, 6.259], [9.213, 5.822, 5.674], [9.158, 5.789, 7.301], [7.291, 2.879, 10.865], [9.852, 1.128, 5.826], [4.524, 8.182, 14.099], [6.558, 2.837, 13.671], [8.248, 0.815, 5.999], [3.086, 7.684, 8.013], [8.273, 8.459, 5.979], [10.147, 2.132, 8.102], [3.518, 5.152, 10.916], [4.751, 3.139, 9.128], [3.798, 1.894, 8.819], [10.016, 9.666, 12.725], [0.697, 10.112, 11.676], [4.949, 5.976, 11.052], [9.168, 1.092, 21.395], [5.244, 9.929, 22.096], [4.423, 2.664, 16.079], [3.97, 2.786, 23.293], [5.443, 6.25, 21.783], [4.283, 9.382, 19.395], [9.523, 7.963, 21.05], [3.872, 4.249, 19.248], [2.547, 4.366, 17.681], [6.743, 8.236, 18.3], [7.567, 2.734, 18.795], [2.864, 7.812, 23.039], [6.654, 6.434, 15.636], [1.076, 4.462, 21.6], [5.337, 2.716, 21.753], [7.798, 1.05, 22.931], [0.406, 6.458, 21.583], [5.316, 4.316, 17.676], [2.547, 7.866, 17.968], [8.765, 1.069, 18.98], [2.624, 4.465, 22.902], [3.424, 9.767, 23.488], [8.917, 3.943, 21.125], [7.19, 7.023, 20.76], [10.505, 2.66, 21.86], [3.675, 0.98, 19.239], [6.043, 8.198, 22.584], [6.892, 6.037, 23.28], [3.83, 4.369, 21.257], [6.358, 4.435, 21.376], [4.991, 8.414, 16.638], [8.758, 9.57, 22.893], [1.169, 8.407, 22.13], [1.077, 2.602, 18.068], [4.963, 2.579, 19.601], [3.028, 7.844, 15.919], [8.876, 4.341, 19.082], [8.019, 7.671, 22.454], [9.118, 6.664, 15.357], [9.166, 2.719, 23.412], [2.037, 9.491, 15.922], [1.493, 2.795, 23.465], [1.594, 6.221, 23.344], [1.148, 0.803, 21.924], [0.811, 9.903, 19.64], [8.496, 7.676, 19.242], [2.41, 1.88, 14.24], [4.612, 6.325, 19.322], [10.255, 9.9, 21.331], [3.897, 7.839, 21.381], [2.464, 2.689, 19.574], [6.32, 2.343, 17.126], [6.181, 0.106, 23.67], [5.88, 6.367, 17.541], [5.255, 0.68, 17.868], [2.302, 0.862, 17.837], [4.116, 6.063, 16.261], [0.945, 6.304, 18.143], [8.42, 0.101, 15.353], [10.221, 2.552, 19.588], [7.93, 4.363, 22.778], [1.952, 6.541, 19.965], [6.461, 0.988, 21.366], [10.248, 7.89, 18.105], [10.479, 4.451, 17.82], [6.691, 2.802, 23.261], [9.322, 6.095, 22.79], [3.847, 0.99, 21.417], [4.049, 6.078, 23.302], [0.86, 9.731, 17.576], [2.723, 1.186, 23.064], [7.676, 5.85, 18.397], [9.831, 9.353, 16.094], [3.371, 7.677, 19.596], [1.192, 6.898, 15.992], [2.418, 4.4, 14.971], [8.372, 5.04, 15.149], [8.522, 9.74, 19.67], [3.741, 4.353, 16.304], [7.19, 9.228, 14.907], [10.386, 7.888, 15.211], [7.711, 0.785, 17.194], [4.675, 0.266, 14.061], [7.963, 4.038, 16.549], [5.486, 9.426, 18.02], [6.0, 8.017, 15.136], [9.899, 4.29, 14.588], [7.247, 4.356, 13.864], [9.937, 5.979, 19.724], [1.208, 3.191, 14.498], [2.48, 4.364, 11.963], [0.583, 2.514, 15.995], [10.245, 0.94, 17.667], [4.139, 1.83, 14.501], [9.538, 0.367, 13.728]]}, "run_times": ["melt and quench of 2 cells with the learned potential PET-MAD, 64 runs (167 atoms): 2,477 to 5,431 s each on 4 vCPUs (AMD EPYC, Intel Xeon).", "r²SCAN relaxation, 128 runs (167 atoms): 90 to 1,024 s each on 16 vCPUs (AMD EPYC, Intel Xeon).", "HSE06 single point, 4 runs (167 atoms): 403 to 511 s each on 16 vCPUs (AMD EPYC)."]}